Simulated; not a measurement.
{"formula": "AgFeSe2", "space_group": "I-42d", "property": "relaxed structure and ground state", "method": {"name": "r²SCAN+D4", "program": "dft", "in_general": "The crystal is relaxed with density functional theory in a plane-wave PAW code, using r²SCAN+D4, with spin. That is r²SCAN, a meta-GGA functional, with the D4 correction for dispersion forces. DFT starts from a learned potential's guess (PET-MAD or PET-OMat) where that lies near the starting structure, and from the starting structure too where the guess goes far. A few collinear magnetic orders are tried wherever a moment survives, and the relaxation keeps the starting symmetry unless such an order lowers it. All this is at 0 K, for perfectly ordered crystals, without zero-point energy, spin–orbit coupling or a Hubbard U. D4 adds an attraction between pairs of atoms, whose strength goes by their elements, their numbers of neighbours and their estimated charges, and a term for triples. For many elements the pairs' strength can change abruptly with the number of neighbours, which put steps of up to 40 meV per atom in the energies of their measured crystals as we scaled the cells. Such steps turned up with Be, Na, Mg, K, Ca, Cr, Mn, Fe, Co, Ni, Rb, Sr, Tc, Ru, Pd, In, Sn, Cs, Ba, Eu, Re, Os, Tl and Pb, though seldom with some of them. Smaller ones, of up to about 7 meV per atom, also turned up with some of the other elements, most often Mo and W."}, "notes": ["The dispersion term of r²SCAN+D4 can change abruptly with an atom's number of neighbours. As we scaled measured crystals' cells, this put steps of up to 39 meV per atom in the energies of some with Fe. We didn't check this crystal or its elements' references for such a step. One could make its cell and energy wrong."], "structure": {"cell": {"a": 5.902, "c": 10.875}, "sites": [["Ag", "4a", 0, 0, 0], ["Fe", "4b", 0, 0, 0.5], ["Se", "8d", 0.2885, 0.25, 0.125]], "relaxed_in": "r²SCAN+D4", "starting_structure": "a calculated one from the Alexandria database", "before_relaxation": {"space_group": "I-42d", "cell": {"a": 5.92, "c": 11.084}, "sites": [["Ag", "4a", 0, 0, 0], ["Fe", "4b", 0, 0, 0.5], ["Se", "8d", 0.2869, 0.25, 0.125]]}}, "values": {"volume_Å3_per_atom": 23.68, "density_g_per_cm3": 5.64, "formation_energy_eV_per_atom": -0.313, "band_gap_eV": 0.66, "least_direct_gap_eV": 0.95, "magnetic_order": "antiferromagnetic", "net_spin_moment_μB_per_formula_unit": 0.0, "largest_atomic_spin_moment_μB": 3.43}, "notes_on_the_results": {"notes": ["Relaxed AgFeSe₂: space group I-42d, 8 atoms in the primitive cell, 23.68 Å³ per atom, 5.64 g/cm³", "Neighbours: Ag has 4 Se at 2.63 Å [AgSe₄ tetrahedron, angles 105 to 118°]. Fe has 4 Se at 2.36 Å [FeSe₄ tetrahedron]. Se has 2 Fe at 2.36 Å (116° apart) and 2 Ag at 2.63 Å.", "Formation energy: −0.313 eV per atom, from fcc Ag (space group Fm-3m), ferromagnetic bcc Fe (space group Im-3m) and trigonal Se (space group P3_121).", "Magnetism: antiferromagnetic, with no net moment. Spins are opposed in all of the Fe–Fe pairs at 4.01 Å. The spins form alternating (001) layers, 2.7 Å apart. The moments within atomic spheres, whose radii are about 0.4 of each atom's shortest bond and so grow with it, are Fe ±3.43 μB.", "This is the lowest state found from 11 collinear starts. On the structure relaxed from parallel spins, rougher runs with fewer k-points give the states these energies in meV per Fe, by the share of Fe–Fe pairs that are opposed: this order (all at 4.05 Å and none at 5.91 Å), −416; 3/4 at 4.05 Å and half at 5.91 Å, −345; half at 4.05 Å and none at 5.91 Å, −256; half at 4.05 Å and all at 5.91 Å, −249; parallel, 0. With each relaxed and with the full k-points, this state lies 441 meV per Fe below parallel spins. The list leaves out further states, from −160 up. In the list, the state at 0 is a metal.", "Band gap (r²SCAN+D4): 0.66 eV, indirect, from the zone-boundary point k = (0.5, 0.5, 0) to the zone-boundary point k = (0, 0, 1). The least direct gap is 0.95 eV, at the zone-boundary point k = (0.5, 0.5, 0). Here k is in the reciprocal axes of the conventional cell."]}, "run_times": {"this_calculation": ["The learned potential PET-OMat, first guess at the structure, which DFT may not use (8 atoms): 9 s on 4 vCPUs (AMD EPYC).", "r²SCAN+D4 single point, 11 runs (8 atoms): from 7 s (75 k-points, spin-polarised, light settings) to 37 s (432 k-points, spin-polarised) on 4 vCPUs (AMD EPYC), summing to 2.7 min.", "r²SCAN+D4 single point, 4 runs (16 atoms, spin-polarised, light settings): from 16 s (100 k-points) to 23 s (108 k-points) on 16 vCPUs (AMD EPYC), summing to 78 s.", "r²SCAN+D4 relaxation (8 atoms, 200 k-points, spin-polarised, 4 steps): 82 s on 16 vCPUs (Intel Xeon).", "r²SCAN+D4 single point (8 atoms, 200 k-points, spin-polarised, light settings): 28 s on 4 vCPUs (AMD EPYC).", "r²SCAN+D4 relaxation (8 atoms, 5×5×5 k-mesh, spin-polarised, 5 steps): 15 s on 16 vCPUs (Intel Xeon).", "r²SCAN+D4 single point with band energies (8 atoms, 200 k-points, bands at 98 k-points, spin-polarised): 21 s on 16 vCPUs (Intel Xeon).", "r²SCAN+D4 single point with band energies (8 atoms, 200 k-points, bands at 18 k-points, spin-polarised): 23 s on 4 vCPUs (AMD EPYC).", "Together these used 67 vCPU-minutes."]}}